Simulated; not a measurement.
{"material": "amorphous Si₆₆B₂₅Li₉ oxide", "nominal_atomic_percent": {"B": 9.12, "Li": 3.28, "O": 63.5, "Si": 24.09}, "how_its_cells_were_made": "The learned potential PET-MAD-S 1.6 cooled 6 melts of about 100 atoms (starting temperature 4400 to 4500 K) at 120 K/ps, with its pressure corrected to DFT's, to 45% of their starting temperature, and then to 300 K in a few ps. VASP, in r²SCAN+rVV10 without spin, then relaxed each glass's atoms and volume at 0 K. Springs kept the hot anions from pairing. So fast a quench leaves more disorder than a real glass has, and the composition may really crystallise or unmix.", "caution": "Some of these results are doubtful; see the notes after them.", "cell": "Number 4 of 6. One cell's values scatter about the glass's.", "atoms_in_the_cell": {"B": 10, "Li": 4, "O": 65, "Si": 24}, "structure": {"method": "A learned potential's quench, last relaxed in r²SCAN+rVV10 by our DFT code.", "cubic_cell_side_angstrom": 11.059, "positions_angstrom": {"B": [[8.7, 0.07, 5.97], [6.15, 2.14, 10.84], [10.76, 2.6, 1.36], [7.99, 9.44, 2.26], [3.51, 5.02, 4.62], [3.21, 2.46, 8.36], [10.42, 1.93, 5.82], [6.18, 2.63, 3.6], [3.81, 5.41, 0.61], [8.67, 9.09, 4.58]], "Li": [[8.5, 1.13, 3.78], [8.51, 9.28, 7.72], [7.12, 7.44, 10.0], [7.35, 4.28, 2.49]], "O": [[0.5, 7.13, 0.06], [2.32, 4.35, 4.53], [2.35, 0.79, 0.22], [0.29, 8.97, 9.31], [2.56, 3.07, 7.54], [9.18, 2.1, 9.37], [3.91, 5.86, 3.62], [8.69, 0.3, 7.42], [10.72, 4.44, 4.17], [6.82, 1.0, 10.49], [3.35, 1.8, 2.44], [6.61, 5.98, 6.58], [2.71, 9.14, 6.5], [7.3, 2.59, 7.74], [3.82, 1.7, 9.26], [7.72, 5.06, 8.73], [4.95, 7.74, 9.99], [10.18, 1.58, 0.64], [3.43, 4.09, 1.1], [5.21, 2.05, 0.75], [0.48, 10.24, 7.07], [1.41, 8.36, 2.19], [9.32, 6.05, 6.78], [4.41, 10.4, 10.39], [9.78, 0.84, 5.27], [0.55, 2.43, 5.35], [7.42, 0.48, 5.4], [0.45, 7.64, 6.39], [0.96, 2.43, 1.83], [4.97, 9.35, 7.98], [3.27, 9.64, 3.59], [8.57, 9.89, 3.43], [7.48, 2.62, 3.35], [9.83, 2.58, 6.88], [1.37, 10.99, 2.49], [5.46, 1.86, 4.49], [4.91, 8.5, 5.35], [4.32, 4.87, 5.7], [6.45, 3.31, 10.22], [5.78, 10.36, 3.76], [4.25, 6.49, 7.78], [2.42, 7.49, 9.3], [0.08, 6.4, 8.65], [10.08, 3.74, 1.65], [7.86, 7.65, 8.32], [8.87, 9.67, 5.78], [7.51, 10.38, 1.41], [5.36, 3.53, 2.86], [0.87, 9.42, 4.55], [6.65, 6.08, 3.28], [5.11, 8.02, 2.71], [9.03, 5.78, 2.66], [8.48, 7.74, 4.47], [0.61, 5.87, 2.27], [0.66, 5.01, 6.47], [0.14, 0.55, 9.38], [4.75, 10.99, 6.08], [7.9, 8.1, 1.98], [2.88, 6.48, 1.04], [9.02, 10.69, 10.4], [5.13, 5.79, 1.2], [3.88, 5.38, 10.22], [6.76, 9.48, 10.03], [2.38, 10.62, 8.89], [5.34, 4.15, 7.99]], "Si": [[2.02, 1.21, 1.76], [3.21, 0.36, 10.01], [1.42, 6.94, 1.39], [9.92, 0.98, 10.24], [5.13, 6.39, 2.69], [5.21, 9.27, 9.56], [1.72, 9.58, 3.19], [0.87, 4.03, 5.19], [0.8, 10.35, 8.65], [10.44, 4.95, 2.69], [3.84, 6.7, 9.33], [0.84, 7.47, 9.59], [7.48, 10.66, 10.88], [6.73, 3.77, 8.7], [5.88, 0.4, 4.99], [4.29, 9.48, 6.52], [4.76, 9.1, 3.83], [8.73, 1.88, 7.83], [10.9, 6.26, 7.04], [4.3, 2.95, 1.77], [8.02, 6.93, 3.14], [7.91, 6.25, 7.58], [5.13, 5.4, 6.96], [1.13, 9.08, 6.11]]}}, "density": {"method": "The volume that VASP's r²SCAN+rVV10 gave after the learned potential's quench.", "known_error": "It was 4% from the measured density (root mean square) in 45 oxide glasses and dense films.", "g_per_cm3": 2.27}, "thermal_conductivity": {"method": "Calculated by the harmonic theory of Allen and Feldman, in r²SCAN+rVV10 without spin, by our plane-wave PAW DFT code. That relaxed the cell's atoms again at its volume, to 0.003 eV/Å, and found its force constants by perturbation theory, at 500 eV and Γ. They were interpolated to 4×4×4 wavevectors, with the long-ranged forces of the Born charges. A mode's diffusivity sums its couplings to the others by the heat flux, and we gave that sum's delta function a Gaussian's standard deviation of 1.5 meV, which is four spacings of the lower half of the modes. The modes have Bose–Einstein statistics, and the structure is frozen at every temperature. Anharmonicity, the long free paths of sound waves, any electrons' heat and a film's interfaces are left out.", "known_error": "It usually reads low, and it failed its check on films. For about 55 bulk oxide glasses at room temperature, it gave a median 0.8 of the measured value, and 0.65 to 1.1 for eight in ten. About a quarter of those were measured as diffusivities, which we multiplied by our own heat capacities. For 19 oxide and nitride films the median was 0.8 too, but that range was 0.5 to 1.6, and it predicted the changes between one laboratory's films no better than assuming none. In–Zn and In–Ga–Zn oxides read 0.45 to 0.75, and no oxide of Hf or Zr could be checked. Other temperatures are nearly unchecked, and the cold values can be much lower still, as Si₃N₄'s was at 100 K.", "at_300_k_w_per_m_k": 0.871, "along_x_y_and_z_at_300_k_w_per_m_k": [0.879, 0.869, 0.864], "by_temperature_w_per_m_k": {"100 K": 0.435, "150 K": 0.601, "200 K": 0.719, "250 K": 0.805, "300 K": 0.871, "400 K": 0.963, "500 K": 1.02, "600 K": 1.06}}, "dielectric_response": {"method": "Perturbation theory in r²SCAN+rVV10 by our DFT code, on a shifted 2×2×2 mesh, with the ions' part from the harmonic modes at Γ. One soft mode can dominate that part in a cell.", "known_error": "These weren't themselves checked against measurements. In 356 oxide cells both constants were a median 2% above those of a method in VASP, whose static constant erred by about 25% against measured oxides. That one was 1.6 to 1.8 times too high for five of nine films with much La or Zr, and only 0.4 to 0.6 of the four highest measured constants, those of Nb₂O₅, SrTa₂O₆, LaLuO₃ and a bismuth borate.", "electronic_dielectric_constant": 2.25, "static_dielectric_constant": 4.44, "mean_born_charges_e": {"B": 2.2, "Li": 1.08, "O": -1.6, "Si": 3.25}}, "notes_on_the_results": {"caution": ["In this cell, as last relaxed in r²SCAN+rVV10 by our DFT code, boron has only two neighbours within 2 Å at 1 of 10 sites. The learned potential's fast quench often leaves such atoms, which a real glass needn't have. In r²SCAN+rVV10, cells with them typically have a harmonic mode at 1,800 to 2,100 cm⁻¹, which cells without them lack."]}, "run_times": ["r²SCAN+rVV10 relaxation, perturbation theory with a field and Allen–Feldman sums in our DFT code (103 atoms): 405 s on 16 vCPUs (AMD EPYC)."]}